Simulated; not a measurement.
{"formula": "Ti5Ir3", "space_group": "P6_3/mcm", "property": "electric field gradients and quadrupole couplings", "method": {"name": "r²SCAN", "program": "dft", "known_error": "These runs use the DFT code's usual PAW data, as the ground state did."}, "notes": ["The gradients are for atoms at rest. Vzz is the tensor's principal value of largest size. A coupling is the size of eQVzz/h, for the isotope's tabulated quadrupole moment Q (Stone, IAEA, INDC(NDS)-0833, 2021). A site's number counts its element's sites in the structure's order.", "Spin–orbit coupling is left out, which can move the gradients at and beside Ir. In our tests it moved some heavy elements' by next to nothing, and Bi's in Bi₂Se₃ by over half.", "The gradients are those of the magnetic state, whose order, uneven filling of the orbitals or slight distortion can give a site a gradient or an asymmetry that the structure's symmetry forbids. Where it makes a site's atoms differ, the largest is given. An NQR line leaves out the hyperfine field of that order, which would split it."], "caution": "Some of these results are doubtful; see the notes after them.", "structure": {"cell": {"a": 7.581, "c": 5.087}, "sites": [["Ti", "4d", "1/3", "2/3", 0], ["Ti", "6g", 0.2374, 0, 0.25], ["Ir", "6g", 0.6011, 0, 0.25]], "relaxed_in": "r²SCAN", "starting_structure": "a guess, made by putting other elements into another crystal's structure, and relaxing or resizing it with learned potentials"}, "values": {"sites": {"Ti1": {"Vzz_1e21_V_per_m2": 3.57, "asymmetry": 0.0, "isotope": "49Ti", "quadrupole_coupling_size_MHz": 21.3, "highest_NQR_line_MHz": 4.57}, "Ti2": {"Vzz_1e21_V_per_m2": -1.68, "asymmetry": 0.69, "isotope": "49Ti", "quadrupole_coupling_size_MHz": 10.0, "highest_NQR_line_MHz": 2.04}, "Ir": {"Vzz_1e21_V_per_m2": 8.26, "asymmetry": 0.19, "Vzz_axis": "at right angles to c", "isotope": "191Ir", "quadrupole_coupling_size_MHz": 163, "highest_NQR_line_MHz": 82.0}}}, "ground_state": {"method": "r²SCAN", "program": "dft", "energy_above_hull_meV_per_atom": 56, "magnetic_order": "ferromagnetic", "kind_of_order_is_decided_in_this_method": false}, "notes_on_the_results": {"notes": ["By Löwdin's projections in the DFT code, Ir's d orbitals hold 8.02 electrons, and dxy + dx²−y² − (dxz + dyz)/2 − dz² is −0.03, with z along the axis of Vzz. These counts move charge from anions to cations, so they compare only between sites with like neighbours, and to about 0.03 electron. A positive imbalance makes Vzz more positive, but uneven p orbitals, which aren't counted, often outweigh it.", "The gradient at Ir is less sure than the known error says.", "At Ti1 and Ti2, a coarser mesh of k-points may change the gradient by up to a quarter, or by 0.04 × 10²¹ V/m² where it is small.", "The remaining notes are on the crystal's structure and ground state.", "Another structure of this formula, one from Alexandria in space group P4/mmm, lies 39 meV per atom below the crystal.", "The magnetic order is undecided, since the lowest states are too close to rank with confidence. DFT often gives a metal weak moments that the real one lacks, so this one's may not be real."]}, "run_times": {"this_property": ["r²SCAN single point with electric field gradients (16 atoms, 1,053 k-points, spin-polarised): 2.7 min on 16 vCPUs (Intel Xeon).", "r²SCAN single point with electric field gradients on a coarser k-mesh as a check (16 atoms, 490 k-points, spin-polarised): 3.1 min on 4 vCPUs (Intel Xeon).", "r²SCAN single point (16 atoms, 490 k-points, spin-polarised): 76 s on 16 vCPUs (Intel Xeon).", "Together these used 76 vCPU-minutes."]}}